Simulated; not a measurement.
{"formula": "K2YbCdAs2", "space_group": "P-4m2", "property": "band gap", "method": {"name": "HSE06, without phonons or spin–orbit coupling, but for the values that name the coupling", "program": "dft", "known_error": "In our tests on two compounds of divalent ytterbium, HSE06's gap without spin–orbit coupling was 0.3 and 0.85 eV narrower than the measured one."}, "notes": ["HSE06's band edges were sought on its k-mesh, at points where the ground state's bands lie at or near their edges, and where its own levels pointed to a narrower gap. So a place that symmetry doesn't fix is usually taken from those bands, and is only rough.", "The change that spin–orbit coupling makes to the gap is from HSE06 made self-consistent with it.", "HSE06 puts ytterbium's filled 4f levels too high, so a gap that starts from them is too narrow, and far too narrow with the coupling.", "Coordinates of k are in the reciprocal axes of the conventional cell.", "The remaining notes are on the crystal's structure and ground state.", "r²SCAN binds trivalent Yb too weakly, by about 0.6 eV for each Yb atom beyond its usual error, and divalent YbCl₂ by 0.4, in our tests against measurement.", "r²SCAN puts ytterbium's filled 4f states too high, so the real gap may be much wider than r²SCAN's.", "The ground state's two gaps alone don't show whether spin–orbit coupling has inverted the bands."], "structure": {"cell": {"a": 4.684, "c": 7.872}, "sites": [["K", "2g", 0, 0.5, 0.3615], ["Yb", "1a", 0, 0, 0], ["Cd", "1b", 0.5, 0.5, 0], ["As", "2g", 0, 0.5, 0.7961]], "relaxed_in": "r²SCAN+rVV10", "starting_structure": "a calculated one from the Open Quantum Materials Database"}, "values": {"band_gap_eV": 1.06, "gap_type": "indirect, but nearly direct", "valence_top_at": "near k = (0.17, 0.17, 0)", "conduction_bottom_at": "Γ", "least_direct_gap_eV": 1.08, "least_direct_gap_at": "Γ", "band_gap_with_spin_orbit_eV": 0.61, "gap_type_with_spin_orbit": "indirect", "least_direct_gap_with_spin_orbit_eV": 0.67}, "ground_state": {"method": "r²SCAN+rVV10", "program": "dft", "energy_above_hull_meV_per_atom": 0, "band_gap_eV": 0.18, "band_gap_with_spin_orbit_eV": 0.07, "magnetic_order": "none"}, "run_times": {"this_property": ["HSE06 single point with band energies (6 atoms, 108 k-points, bands at 3 k-points): 88 s on 16 vCPUs (AMD EPYC).", "HSE06+SOC single point with band energies, 2 runs (6 atoms, 108 k-points): 5.8 min (bands at 3 k-points) and 6.3 min (bands at 1 k-point) on 16 vCPUs (AMD EPYC).", "Together these used 3.6 vCPU-hours."]}}